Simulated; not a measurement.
{"material": "BiTeBr on PbI₂", "family": "stacked monolayers of unlike semiconductors", "design": {"first": "PbI2", "second": "BiTeBr"}, "what": "The band offsets of one monolayer on another. The barrier for an electron is the second sheet's conduction edge less the first's, and for a hole the first's valence edge less the second's. Where a sheet's two faces are of different elements, the one named last faces the other sheet. A polar sheet's free structure may be given either way up. No sheet's stability was tested. Structures are Cartesian, in Å.", "method": "The programs are VASP 6.6.1 (our patched build r9) and our DFT code, both without spin polarisation. Each free sheet is relaxed in r²SCAN+rVV10 in VASP, within its structure type, after a rough relaxation in PBEsol. Its band edges against the vacuum are from HSE06 in VASP, plus a shift by spin–orbit coupling. Its r²SCAN edges, which are given for comparison, are also VASP's, without the coupling. For PbI₂, the spin–orbit shift is the difference between HSE06's bands with and without the coupling, in our DFT code. That sheet's bands are then interpolated onto a finer k-mesh, with the help of r²SCAN's bands with the coupling, also from our DFT code. For BiTeBr, the spin–orbit shift is the difference between HSE06's bands with and without the coupling, in our DFT code. That sheet's bands are then interpolated onto a finer k-mesh, with the help of r²SCAN's bands with the coupling, also from our DFT code. The rise in the vacuum level across BiTeBr is from HSE06 in VASP, plus what the coupling adds to it in our DFT code's HSE06. A slightly strained common cell gives the spacing, the binding and the dipole that joining makes, which is added to the offsets. The stack is relaxed in r²SCAN+rVV10 in VASP, with no dipole correction, and then in our DFT code, with a dipole correction, to forces of 0.03 eV/Å. Its binding and dipole are from single points in r²SCAN+rVV10 in our DFT code, with a dipole correction and without spin–orbit coupling. The common cell stands for a twisted or incommensurate stack, on which the spacing and binding depend. The sheets' mixing of states and screening of each other are left out, as are excitons, and an alloy is one ordered cell. The check against measurements used only VASP, with spin–orbit shifts from r²SCAN, so the steps in our DFT code are untested against measurement.", "check_against_measurements": {"summary": "No barrier for electrons was scored against a measurement in this family. Five between dichalcogenides of Mo, W or Pt were missed by 0.07 eV on average (Baranowski 2017, Li 2021, Catanzaro 2023, Zhao 2024, Zhang 2025). The one that was found for another sheet, from MoS₂ into BN, is converted from two measurements for holes that disagree (Xing 2020, Huberich 2026), and the calculation is 1.3 eV under their mean. The barrier for holes failed its check, mostly through doubtful measurements that it missed by up to 2.8 eV, as from WSe₂ into SnS₂ (Zribi 2019). It was 0.4 to 0.5 eV too small into BN from three dichalcogenides (Ulstrup 2019, Sushko 2020, Magorrian 2022), and 0.4 too large from MoSe₂ into PbI₂ (Xiao 2020). From WS₂ into GaS it is 0.97 eV, against 0.58 for stoichiometric GaS and 0.92 for a sulphur-poor film (Lu 2021). The least change below is a guess from those misses. No binding energy was checked.", "properties": {"barrier for electrons": {"bar": "unchecked", "least_change_taken_as_resolved": "0.6 eV"}}, "failed": {"barrier for holes": "an error in a change of 1.12 eV, against a bar of 0.35 and 1.07 for predicting no change, mostly through three doubtful measurements among nine"}}, "caution": "Some of these results are doubtful; see the notes after them.", "first": {"name": "PbI2", "formula": "PbI2", "structure_type": "octahedra, like CdI₂", "edges_against_the_facing_vacuum_eV": {"r2SCAN": {"valence": -6.648, "conduction": -3.652}, "HSE06": {"valence": -6.923, "conduction": -3.611}, "HSE06_with_spin_orbit_shift": {"valence": -6.747, "conduction": -4.297}}, "edges_in_this_cell's_zone": ["0.29 Å⁻¹ from Γ", "Γ"], "gap_eV": 2.45, "least_direct_gap_eV": 2.702, "vacuum_rise_from_far_to_facing_side_eV": 0.0, "before_relaxing": {"symbols": ["I", "Pb", "I"], "cell": [[4.4902, 0.0, 0.0], [-2.2451, 3.888627, 0.0], [0.0, 0.0, 17.543427]], "positions": [[0.0, 2.592418, 7.0], [0.0, 0.0, 8.771713], [2.2451, 1.296209, 10.543427]]}, "relaxed": {"symbols": ["I", "Pb", "I"], "cell": [[4.564774, 0.0, 0.0], [-2.282387, 3.95321, 0.0], [0.0, 0.0, 17.767776]], "positions": [[-0.0, 2.635473, 7.0], [-0.0, 0.0, 8.883888], [2.282387, 1.317737, 10.767776]]}}, "second": {"name": "BiTeBr", "formula": "BiTeBr", "structure_type": "octahedra, like CdI₂", "edges_against_the_facing_vacuum_eV": {"r2SCAN": {"valence": -6.791, "conduction": -4.794}, "HSE06": {"valence": -7.059, "conduction": -4.787}, "HSE06_with_spin_orbit_shift": {"valence": -6.918, "conduction": -5.692}}, "edges_in_this_cell's_zone": ["0.24 Å⁻¹ from Γ", "Γ"], "gap_eV": 1.226, "least_direct_gap_eV": 1.325, "vacuum_rise_from_far_to_facing_side_eV": 1.069, "before_relaxing": {"symbols": ["Br", "Bi", "Te"], "cell": [[4.0326, 0.0, 0.0], [-2.0163, 3.492334, 0.0], [0.0, 0.0, 17.483081]], "positions": [[0.0, 2.328223, 7.0], [0.0, 0.0, 8.591157], [2.0163, 1.164111, 10.483081]]}, "relaxed": {"symbols": ["Br", "Bi", "Te"], "cell": [[4.280194, 0.0, 0.0], [-2.140097, 3.706757, 0.0], [0.0, 0.0, 17.579722]], "positions": [[-0.0, 2.471171, 7.0], [-0.0, 0.0, 8.828595], [2.140097, 1.235586, 10.579722]]}}, "alignment": "type II, with electrons in BiTeBr and holes in PbI₂, 1.08 eV apart", "barriers_from_first_into_second_eV": {"electron": -1.37, "hole": 0.146}, "stack": {"principal_strains": [[-0.012, -0.012], [0.0124, 0.0124]], "spacing_A": 3.496, "rigid_binding_meV_per_A2": 8.86, "rise_of_second_sheet_by_the_dipole_eV": 0.025, "before_relaxing": {"symbols": ["I", "Pb", "I", "I", "Pb", "I", "I", "Pb", "I", "I", "Pb", "I", "I", "Pb", "I", "I", "Pb", "I", "I", "Pb", "I", "I", "Pb", "I", "I", "Pb", "I", "I", "Pb", "I", "I", "Pb", "I", "I", "Pb", "I", "Br", "Bi", "Te", "Br", "Bi", "Te", "Br", "Bi", "Te", "Br", "Bi", "Te", "Br", "Bi", "Te", "Br", "Bi", "Te", "Br", "Bi", "Te", "Br", "Bi", "Te", "Br", "Bi", "Te", "Br", "Bi", "Te", "Br", "Bi", "Te", "Br", "Bi", "Te", "Br", "Bi", "Te"], "cell": [[15.623807, 0.0, 0.0], [-7.811903, 13.530615, 0.0], [0.0, 0.0, 24.857498]], "positions": [[-1.301984, 11.275512, 7.0], [-3.905952, 11.275512, 8.883888], [-2.603967, 9.02041, 10.767776], [-1.301984, 6.765307, 7.0], [-3.905952, 6.765307, 8.883888], [-2.603967, 4.510205, 10.767776], [2.603968, 9.02041, 7.0], [0.0, 9.02041, 8.883888], [1.301984, 6.765307, 10.767776], [6.509919, 11.275512, 7.0], [3.905952, 11.275512, 8.883888], [5.207936, 9.02041, 10.767776], [2.603968, 4.510205, 7.0], [0.0, 4.510205, 8.883888], [1.301984, 2.255102, 10.767776], [6.509919, 6.765307, 7.0], [3.905952, 6.765307, 8.883888], [5.207936, 4.510205, 10.767776], [-5.207936, 9.02041, 7.0], [7.811904, 9.02041, 8.883888], [9.113888, 6.765307, 10.767776], [2.603968, 0.0, 7.0], [0.0, 0.0, 8.883888], [-6.509919, 11.275512, 10.767776], [6.509919, 2.255102, 7.0], [3.905952, 2.255102, 8.883888], [5.207936, 0.0, 10.767776], [10.415871, 4.510205, 7.0], [7.811904, 4.510205, 8.883888], [9.113888, 2.255102, 10.767776], [10.415871, 0.0, 7.0], [7.811904, 0.0, 8.883888], [1.301984, 11.275512, 10.767776], [-1.301984, 2.255102, 7.0], [11.717855, 2.255102, 8.883888], [13.01984, 0.0, 10.767776], [8.722819, 7.108777, 14.277776], [9.323735, 9.537349, 16.106371], [6.920072, 8.843471, 17.857498], [9.924651, 2.945511, 14.277776], [10.525566, 5.374083, 16.106371], [8.121904, 4.680205, 17.857498], [3.314579, 12.31286, 14.277776], [11.727398, 1.210817, 16.106371], [9.323735, 0.516939, 17.857498], [4.51641, 8.149594, 14.277776], [5.117325, 10.578165, 16.106371], [2.713663, 9.884287, 17.857498], [5.718241, 3.986328, 14.277776], [6.319157, 6.414899, 16.106371], [3.915494, 5.721021, 17.857498], [-0.891831, 13.353676, 14.277776], [7.520988, 2.251633, 16.106371], [5.117325, 1.557755, 17.857498], [0.31, 9.19041, 14.277776], [0.910916, 11.618982, 16.106371], [-1.492747, 10.925104, 17.857498], [1.511831, 5.027144, 14.277776], [2.112747, 7.455716, 16.106371], [-0.290916, 6.761838, 17.857498], [2.713663, 0.863878, 14.277776], [3.314578, 3.29245, 16.106371], [0.910916, 2.598572, 17.857498], [-3.896409, 10.231227, 14.277776], [-3.295494, 12.659798, 16.106371], [-5.699156, 11.96592, 17.857498], [-2.694578, 6.067961, 14.277776], [-2.093663, 8.496532, 16.106371], [11.126482, 7.802654, 17.857498], [14.13106, 1.904695, 14.277776], [-0.891831, 4.333266, 16.106371], [12.328313, 3.639388, 17.857498], [7.520988, 11.272043, 14.277776], [0.31, 0.17, 16.106371], [5.718241, 13.006737, 17.857498]]}, "relaxed": {"symbols": ["I", "Pb", "I", "I", "Pb", "I", "I", "Pb", "I", "I", "Pb", "I", "I", "Pb", "I", "I", "Pb", "I", "I", "Pb", "I", "I", "Pb", "I", "I", "Pb", "I", "I", "Pb", "I", "I", "Pb", "I", "I", "Pb", "I", "Br", "Bi", "Te", "Br", "Bi", "Te", "Br", "Bi", "Te", "Br", "Bi", "Te", "Br", "Bi", "Te", "Br", "Bi", "Te", "Br", "Bi", "Te", "Br", "Bi", "Te", "Br", "Bi", "Te", "Br", "Bi", "Te", "Br", "Bi", "Te", "Br", "Bi", "Te", "Br", "Bi", "Te"], "cell": [[15.623807, 0.0, 0.0], [-7.811903, 13.530615, 0.0], [0.0, 0.0, 24.941574]], "positions": [[-1.344713, 11.228318, 7.036786], [-3.922934, 11.220248, 8.983004], [-2.614522, 8.941024, 10.892501], [-1.28044, 6.728048, 7.064966], [11.716611, 6.713376, 8.937322], [-2.661053, 4.454951, 10.906172], [2.561596, 9.057694, 7.032398], [-0.021068, 9.010114, 8.977719], [1.31341, 6.794028, 10.891579], [6.470546, 11.313591, 7.0829], [3.858516, 11.278851, 8.987501], [5.225498, 9.017967, 10.821684], [2.540534, 4.479589, 7.072357], [-0.026355, 4.495263, 9.034032], [1.266308, 2.257274, 10.957871], [6.467664, 6.768163, 6.980931], [3.869117, 6.780112, 8.90722], [5.17198, 4.53716, 10.792786], [10.433603, 8.978297, 7.026331], [7.80212, 9.000619, 8.897878], [9.077484, 6.695233, 10.767398], [2.538695, -0.053068, 7.106963], [-0.031438, -0.027027, 9.062727], [9.121932, 11.189449, 10.891051], [6.407302, 2.180781, 7.02451], [3.841127, 2.223871, 8.986353], [5.135726, -0.033206, 10.901027], [10.422612, 4.446348, 7.027665], [7.759275, 4.47107, 8.853648], [8.994415, 2.236924, 10.833493], [10.352413, -0.015002, 7.067097], [7.736427, -0.042715, 8.96212], [1.250574, 11.275081, 10.912565], [14.304505, 2.222157, 7.13967], [11.668068, 2.211877, 9.001596], [12.968689, -0.031159, 10.945601], [8.707397, 7.139558, 14.461897], [9.345026, 9.576301, 16.193841], [6.945151, 8.900598, 17.941337], [9.975921, 3.038054, 14.403951], [10.554706, 5.4143, 16.222292], [8.177203, 4.687485, 17.970479], [3.361097, 12.310682, 14.339684], [11.771115, 1.231919, 16.120771], [9.406173, 0.501859, 17.876201], [4.559027, 8.094515, 14.423461], [5.142109, 10.584603, 16.167481], [2.721749, 9.889383, 17.878895], [5.811592, 4.017058, 14.446561], [6.349926, 6.43163, 16.272418], [3.895162, 5.72379, 17.927554], [-0.805177, 13.419323, 14.359626], [7.578604, 2.277028, 16.212258], [5.157929, 1.568191, 17.896556], [0.334902, 9.185875, 14.336808], [0.951224, 11.63284, 16.129166], [-1.448936, 10.963727, 17.863285], [1.573968, 5.008394, 14.349343], [2.132238, 7.461706, 16.161396], [-0.294963, 6.778671, 17.858803], [2.782297, 0.889823, 14.331878], [3.357133, 3.310892, 16.166621], [0.918481, 2.616138, 17.834873], [-3.917995, 10.281828, 14.358155], [-3.248645, 12.696752, 16.133398], [-5.659397, 12.042918, 17.857201], [-2.716097, 6.135734, 14.369034], [-2.073712, 8.536794, 16.142327], [-4.4528, 7.872403, 17.914115], [14.165068, 1.946946, 14.298124], [-0.868007, 4.360144, 16.109346], [12.388234, 3.640783, 17.868347], [7.501187, 11.263095, 14.361199], [0.343789, 0.197713, 16.094507], [5.769252, 13.036136, 17.840999]]}}, "notes_on_the_results": {"warnings": ["One barrier is too near zero for this method to settle the type of alignment."]}, "run_times": ["HSE06 bands of a free sheet in our DFT code, on 12×12 k-points, 2 runs (3 atoms): 24 to 80 s each on 16 vCPUs (Intel Xeon).", "HSE06 bands of a free sheet with spin–orbit coupling in our DFT code, on 12×12 k-points, 2 runs (3 atoms): 322 to 552 s each on 16 vCPUs (AMD EPYC, Intel Xeon).", "r²SCAN bands of a free sheet with spin–orbit coupling in our DFT code, on 24×24 k-points, 2 runs (3 atoms): 36 to 55 s each on 16 vCPUs (Intel Xeon).", "relaxation in r²SCAN+rVV10, in our DFT code (75 atoms): 101 s on 16 vCPUs (AMD EPYC).", "single point in r²SCAN+rVV10, in our DFT code, 3 runs (36 to 75 atoms): 27 to 42 s each on 16 vCPUs (AMD EPYC, Intel Xeon)."]}